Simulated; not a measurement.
{"formula": "TeF4", "space_group": "P2_12_12_1", "property": "quasiparticle band gap", "method": {"name": "G₀W₀ from r²SCAN, without phonons or spin–orbit coupling, but for the values that name the coupling", "program": "dft", "known_error": "In our tests on 11 crystals to which it gave over 7 eV, G₀W₀ from r²SCAN missed the measured band gap by 0.45 eV on average and by up to 0.9, and was too wide in all five oxides and too narrow in three of four fluorides."}, "notes": ["For the gap with spin–orbit coupling, each band edge is moved as the coupling moves it in r²SCAN.", "Excitons absorb light below this gap: in our calculations on halides by 0.1 eV in a network with a narrow gap, as in PbI₂, and by 0.5 to 2.3 eV where the gap is wide or the complexes are separate, as in NaCl, LiF and Cs₂TiBr₆.", "The DFT code gives the quasiparticle levels, and our own scripts extrapolate them in plane waves and k-points and interpolate them onto a denser mesh of k-points.", "Coordinates of k are in the reciprocal axes of the conventional cell."], "caution": "The crystal's structure or ground state is in some doubt; see the notes after the results.", "values": {"band_gap_eV": 7.64, "gap_type": "direct, or nearly so", "valence_top_at": "zone-boundary point k = (0.5, 0, 0)", "conduction_bottom_at": "zone-boundary point k = (0.5, 0, 0)", "least_direct_gap_eV": 7.64, "numerical_error_eV": 0.09, "quasiparticle_weight_at_valence_top": 0.81, "quasiparticle_weight_at_conduction_bottom": 0.84, "gap_between_the_same_states_in_r²SCAN_eV": 5.0, "gap_between_the_same_states_with_bare_exchange_eV": 13.4, "band_gap_with_spin_orbit_eV": 7.48, "gap_type_with_spin_orbit": "direct", "valence_top_with_spin_orbit_at": "near k = (0.43, 0, 0)", "conduction_bottom_with_spin_orbit_at": "near k = (0.43, 0, 0)", "least_direct_gap_with_spin_orbit_eV": 7.48}, "structure": {"cell": {"a": 4.894, "b": 6.444, "c": 8.974}, "sites": [["Te", "4a", 0.1484, -0.0064, 0.3707], ["F", "4a", 0.1214, 0.678, 0.252], ["F", "4a", 0.0099, 0.1161, 0.9391], ["F", "4a", 0.1641, 0.974, 0.6913], ["F", "4a", 0.2113, 0.745, 0.926]], "relaxed_in": "r²SCAN+rVV10", "starting_structure": "a measured one from the Crystallography Open Database"}, "ground_state": {"method": "r²SCAN+rVV10", "program": "dft", "energy_above_hull_meV_per_atom": 0, "band_gap_eV": 4.96, "band_gap_with_spin_orbit_eV": 4.8, "magnetic_order": "none"}, "notes_on_the_results": {"notes": ["G₀W₀ starts from r²SCAN without rVV10, whose gap on this structure is 4.99 eV.", "Other k-points, in another valley or along a flat band, lie so near an edge in energy that whether the gap is direct is too close to tell. Taken at face value, the valence band is 0.02 eV lower at a point near k = (0.3, 0, 0) than at the zone-boundary point k = (0.5, 0, 0), and the conduction band is about as high at a point near k = (0, 0.33, 0) as at the zone-boundary point k = (0.5, 0, 0).", "On 24 k-points, with the screening and the empty bands cut off at 100 eV, G₀W₀'s gap is an unconverged 7.30 eV. Extrapolating the mesh, from 12 and 24 points, changes that by +0.01 eV. Extrapolating the basis, by runs with harder PAW files and cutoffs of up to 260 eV on a coarser mesh, and by a remainder that is fitted to higher cutoffs in small cells, changes it by +0.33 eV. The numerical error is about ±0.09 eV, mostly from the basis.", "Leaving out phonons usually makes so wide a gap wider than the real one, but G₀W₀ itself can fall short here, and the two errors then partly cancel: against measured gaps with the phonons' narrowing removed, G₀W₀ from r²SCAN was 0.3 eV too narrow in MgO and 0.9 in LiF.", "The remaining notes are on the crystal's structure and ground state.", "Its volume ends 12% smaller and its cell's a ends 9% shorter than in the measured structure from which it began. The calculation leaves out thermal and zero-point expansion."]}, "run_times": {"this_property": ["G₀W₀@r²SCAN quasiparticle energies with their ground state, 4 runs (20 atoms): from 18 s (2 k-points, 731 bands, 100 eV screening cutoff) to 74 s (12 k-points, 731 bands, 100 eV screening cutoff) on 4 vCPUs (AMD EPYC), summing to 3.1 min.", "G₀W₀@r²SCAN quasiparticle energies with their ground state, 2 runs (20 atoms): 25 s (24 k-points, 731 bands, 100 eV screening cutoff) and 52 s (2 k-points, 2,782 bands, 260 eV screening cutoff) on 16 vCPUs (AMD EPYC).", "r²SCAN+rVV10 single point with band energies, 2 runs (20 atoms, 36 k-points): 15 s (bands at 3 k-points) and 17 s (bands at 10 k-points) on 4 vCPUs (AMD EPYC).", "r²SCAN single point, 2 runs (20 atoms): 15 s (36 k-points) and 36 s (144 k-points) on 4 vCPUs (AMD EPYC).", "r²SCAN single point with band energies (20 atoms, 36 k-points, bands at 72 k-points): 20 s on 16 vCPUs (AMD EPYC).", "r²SCAN single point with band energies, 2 runs (20 atoms, 36 k-points): 25 s (bands at 20 k-points) and 25 s (bands at 19 k-points) on 4 vCPUs (AMD EPYC).", "r²SCAN+SOC single point with band energies (20 atoms, 36 k-points, with a search for the band edges over many further k-points): 24 s on 16 vCPUs (AMD EPYC).", "r²SCAN single point with band energies (20 atoms, 36 k-points, bands at 3 k-points): 15 s on 4 vCPUs (AMD EPYC).", "Together these used 55 vCPU-minutes."]}}